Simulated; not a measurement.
{"formula": "WNi6Rh2", "space_group": "C2/m", "property": "orbital make-up of the electronic states", "method": {"name": "r²SCAN, with Löwdin's projections of the states", "program": "our DFT code", "known_error": "In our tests on 61 crystals, our DFT code and VASP agreed within 0.05 eV on a centre and 1 point on a share nine times in ten, but another choice of orbitals often changes a share by 10 to 60% of itself, and typically moves a centre by 0.1 eV, or by 0.3 for an early metal's d and 0.7 for a metal's p."}, "notes": ["Our DFT code projects the states on free atoms' orbitals, made orthogonal by Löwdin's method, and our own script averages over energy, so counts and shares are approximate.", "A shell's centre is the mean energy of the middle 80% of its filled states, over all its element's atoms, and its marks are the means around their 10% and 90% points. Its count includes its share of the bonds, so a formally empty shell has one too.", "Energies are from the Fermi level, and states are counted down to −12 eV, or −17 for W 5d. A shell may have gaps between its marks, so its centre is a mean and needn't be a level. Weight in a distant band can pull a mark far out, and the centre too.", "Densities of states are of both spins, and are converged to about 5%, except beside narrow peaks and in dips. Those at the Fermi level are averaged over about 0.1 eV, so beside a steep edge they take in its tail.", "The rest of the states lies in shells that aren't named, such as most elements' outer s, or in no orbital, as between the atoms. Most metals' empty p shells aren't projected on, so their neighbours' counts and shares take in part of that weight.", "These states are calculated without spin–orbit coupling, which would split W 5d.", "The remaining notes are on the crystal's structure and ground state.", "r²SCAN can give a metal moments that are too large, or that the real one lacks, and can choose the wrong order."], "values": {"filled_shells": {"W 5d": {"electrons_per_atom": 4.9, "centre_eV": -3.81, "lower_mark_eV": -5.8, "upper_mark_eV": -1.1}, "Ni 3d": {"electrons_per_atom": 8.8, "centre_eV": -2.15, "lower_mark_eV": -4.2, "upper_mark_eV": -0.7}, "Rh 4d": {"electrons_per_atom": 8.3, "centre_eV": -3.34, "lower_mark_eV": -5.5, "upper_mark_eV": -0.8}}, "states_at_the_fermi_level_per_eV_per_atom": 0.92, "mean_states_per_eV_per_atom_in_ranges_from_the_fermi_level": {"−1.5 to 0 eV": 1.66, "−0.3 to 0 eV": 0.89, "0 to 0.3 eV": 0.99, "0 to 1.5 eV": 0.72}, "shares_at_the_fermi_level_percent": {"Ni 3d": 69, "Rh 4d": 16, "W 5d": 7, "the rest": 9}, "states_at_the_fermi_level_per_eV_per_atom_of_its_element": {"W 5d": 0.54, "Ni 3d": 0.95, "Rh 4d": 0.65}}, "structure": {"cell": {"a": 10.881, "b": 3.582, "c": 5.781, "beta": 108.5}, "sites": [["W", "2a", 0, 0, 0], ["Ni", "4i", 0.1185, 0, 0.6801], ["Ni", "4i", 0.226, 0, 0.3324], ["Ni", "4i", 0.3292, 0, 0.998], ["Rh", "4i", 0.4448, 0, 0.6694]], "relaxed_in": "r²SCAN", "starting_structure": "a calculated one from the Alexandria database"}, "ground_state": {"method": "r²SCAN", "program": "our DFT code", "energy_above_hull_meV_per_atom": 64, "magnetic_order": "ferromagnetic"}, "repeats": [{"of": "the analysis of the shells", "report": ["Our own script projected VASP's r²SCAN states of our DFT code's structure on free atoms' orbitals, made orthogonal by Löwdin's method, so counts and shares are approximate.", "Filled states per atom, of the shells that this analysis covers, with their centre, and in brackets their mean energies around the 10% and the 90% mark: W 5d, 4.9 electrons at −3.81 eV (−5.82 to −1.10); Ni 3d, 8.8 electrons at −2.15 eV (−4.17 to −0.67); Rh 4d, 8.3 electrons at −3.34 eV (−5.49 to −0.84).", "Energies are from the Fermi level, and states are counted down to −12 eV, or −17 for W 5d. A shell may have gaps between its marks, and a little weight in a distant band can pull either one far out."]}, {"of": "the analysis of the Fermi level", "report": ["Our own script projected VASP's r²SCAN states of our DFT code's structure on free atoms' orbitals, made orthogonal by Löwdin's method, so counts and shares are approximate.", "States at the Fermi level, per eV and per atom of each element: W 5d 0.550, Ni 3d 0.937 and Rh 4d 0.644. So the states there are 7% W 5d, 68% Ni 3d, 16% Rh 4d and 9% in other orbitals.", "All the states, of both spins, per eV and atom: 0.915 at the Fermi level. Below it they average 0.884 over 0.3 eV and 1.648 over 1.5 eV, and above it 0.976 and 0.722.", "Within 1.5 eV of the Fermi level, and averaged over about 0.1 eV, that density is highest (2.32) at the lower end of that range. It is lowest (0.56) at the upper end of that range."]}], "notes_on_the_results": {"notes": ["Within 1.5 eV of the Fermi level the density of states, per eV and atom and averaged over about 0.1 eV, is highest (2.31) at the lower end of that range. Within 1.5 eV of the Fermi level it is lowest (0.56) at the upper end of that range."]}, "run_times": {"this_property": ["Our DFT code, r²SCAN single point with density of states (9 atoms, 847 k-points, 4,332-point k-mesh for the density of states, spin-polarised): 2.0 min on 16 vCPUs (AMD EPYC)."]}}